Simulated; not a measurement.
{"formula": "LiNO3·3H2O", "space_group": "Cmcm", "property": "orbital make-up of the electronic states", "method": {"name": "r²SCAN+rVV10, with Löwdin's projections of the states", "program": "our DFT code", "known_error": "In our tests on 61 crystals, our DFT code and VASP agreed within 0.05 eV on a centre and 1 point on a share nine times in ten, but another choice of orbitals often changes a share by 10 to 60% of itself, and typically moves a centre by 0.1 eV, or by 0.3 for an early metal's d and 0.7 for a metal's p."}, "notes": ["Our DFT code projects the states on free atoms' orbitals, made orthogonal by Löwdin's method, and our own script averages over energy, so counts and shares are approximate.", "A shell's centre is the mean energy of the middle 80% of its filled states, over all its element's atoms, and its marks are the means around their 10% and 90% points. Its count includes its share of the bonds, so a formally empty shell has one too.", "What a shell has below the lowest energy that is counted, as in the 2s bands of N, O and F, is left out, so its count can be short.", "Energies are from the valence-band top, and states are counted down to −12 eV. A shell may have gaps between its marks, so its centre is a mean and needn't be a level. Weight in a distant band can pull a mark far out, and the centre too.", "The shares of the highest filled and the lowest empty state are means over any states that are degenerate with them. Those within 0.3 eV can differ, since a flatter band nearby can outweigh that state.", "The rest of the states lies in shells that aren't named, such as most elements' outer s, or in no orbital, as between the atoms. Most metals' empty p shells aren't projected on, so their neighbours' counts and shares take in part of that weight.", "The remaining notes are on the crystal's structure and ground state.", "The gap in r²SCAN+rVV10 is typically 20 to 30% too narrow, by our tests."], "values": {"filled_shells": {"N 2p": {"electrons_per_atom": 1.8, "centre_eV": -7.67, "lower_mark_eV": -7.9, "upper_mark_eV": -6.8}, "H 1s": {"electrons_per_atom": 0.4, "centre_eV": -6.67, "lower_mark_eV": -8.0, "upper_mark_eV": -3.8}, "O 2p": {"electrons_per_atom": 4.8, "centre_eV": -3.26, "lower_mark_eV": -7.5, "upper_mark_eV": -0.7}}, "shares_within_0.3_eV_of_the_valence_band_top_percent": {"O 2p": 99, "the rest": 1}, "shares_within_0.3_eV_of_the_conduction_band_bottom_percent": {"O 2p": 55, "N 2p": 37, "H 1s": 3, "the rest": 5}, "shares_of_the_highest_filled_state_percent": {"O 2p": 100}, "shares_of_the_lowest_empty_state_percent": {"O 2p": 54, "N 2p": 36, "H 1s": 5, "the rest": 6}}, "structure": {"cell": {"a": 6.492, "b": 12.566, "c": 5.933}, "sites": [["Li", "4a", 0, 0, 0], ["N", "4c", 0, 0.2161, 0.25], ["H", "8f", 0, 0.3056, 0.6195], ["H", "8g", 0.186, 0.5408, 0.25], ["H", "8g", 0.2041, 0.4171, 0.25], ["O", "4c", 0, 0.3168, 0.25], ["O", "4c", 0, 0.6476, 0.25], ["O", "8f", 0, 0.1684, 0.066], ["O", "8g", 0.2152, 0.982, 0.25]], "relaxed_in": "r²SCAN+rVV10", "starting_structure": "a measured one from the Crystallography Open Database"}, "ground_state": {"method": "r²SCAN+rVV10", "program": "our DFT code", "energy_above_hull_meV_per_atom": 1, "magnetic_order": "none"}, "notes_on_the_results": {"notes": ["The remaining notes are on the crystal's structure and ground state.", "Its volume ends 7% smaller than in the measured structure from which it began. The calculation leaves out thermal and zero-point expansion."]}, "run_times": {"this_property": ["Our DFT code, r²SCAN+rVV10 single point with density of states (28 atoms, 5×5×5 k-mesh, 10×10×10 k-mesh for the density of states): 23 s on 16 vCPUs (AMD EPYC)."]}}